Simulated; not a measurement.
{"film": "amorphous In–Zn oxide (In:Zn = 1:5)", "defect": "one H in an oxygen vacancy", "method": "Plane-wave PAW DFT in VASP 6.6.1, with the potentials In_d, Ga_d_GW, Zn, O and H, at 450 eV, in a periodic amorphous cell of about 72 metal atoms, made self-consistent at the one k-point (¼, ¼, ¼). Each run begins with a rough one in PBEsol, which in a charged cell gives a BRMIX warning, as it starts from neutral atoms. Every run is a single point at a structure that r²SCAN relaxed in our DFT code, in a cell that a learned potential had quenched. A defect's structure is a minimum from a search about one site. It needn't be the lowest there, nor its charge the stable one. The cell has one defect for about 100 O, and a uniform background cancels any charge. Its O are matched to the perfect film's by the least movement, which also names any vacant site, and a distance from the defect is from the nearest of that site and its H. r²SCAN and LAK are meta-GGAs, and HSE06 is a screened hybrid. A quadrupole coupling, as NMR sees it, is C_Q = eQV_zz/h, where V_zz is the largest principal value in size of the electric field gradient at the nucleus, with the atoms at rest and no spin. η is that tensor's asymmetry, from 0 to 1, and near 1 the sign of C_Q means little. Q is 2.85783 for ²H, −25.58 for ¹⁷O, 772 for ¹¹⁵In, 107 for ⁷¹Ga and 122 for ⁶⁷Zn, in mb (Pyykkö, Mol. Phys. 116, 1328, 2018), the last good to 8%. The cores are frozen, so their polarisation is left out. The atoms described are any H, any hydroxyl's O, the nearest metal to any H on metal and, where electrons are trapped, the nearby metal or pair of metals whose spheres gain most s electrons in r²SCAN. Beside an H, those must also match the metals that hold the electrons in our DFT code. If that leaves no O or no metal, the most changed one is added, which is that within 4 Å whose 1s level the defect moves most, up or down. In, Ga and Zn count as bonded to O within 2.65, 2.35 and 2.5 Å, and to H within 2.45, 2.2 and 2.25, and H to O within 1.3.", "film's_making": "The film is modelled by 6 cubic, periodic and stoichiometric cells of 150 atoms, with no surface and no hydrogen of their own. A learned potential cooled each from a melt, at 30 K/ps from 1,900 to 700 K, at no pressure. Most compositions were cooled more slowly, but those like this one then tend to crystallise. 2 more of this film's cells were dropped for beginning to crystallise. r²SCAN relaxed the cells to zero pressure, though a cube keeps a shear stress of about 1 GPa, and aged them: it put a vacancy (neutral, and +2) or a proton at each O, or a hydride beside each metal atom, relaxed, undid that and relaxed again, and kept any form that was over 0.04 eV lower with no O–O or metal–metal bond. A wider search can still find lower ones. A sputtered or ALD film isn't made so, and its structure may differ.", "known_errors": "Against PySCF's r²SCAN with all electrons in 11 small molecules, the gradients at In, Ga and Zn were on average 10 to 12% too small with the usual potentials, and 2 to 4% with semicore ones, which free the next s and p shells. With either they were about 4% too small at O, and 3% too large at H. In four cells of amorphous InGaZnO₄, semicore potentials raised In's by 10%, Ga's by 9% and Zn's by 4%. No value here is corrected for that. In five defects' cells with the usual potentials, a cutoff of 600 eV or four k-points moved an element's in r²SCAN by under 1% on average. No larger cell was tried, and no second code has repeated a film.", "lab_check": "Against seven measured couplings of Zn, Ga and O in crystalline oxides and hydroxides, r²SCAN's median miss was 20%, which misses our bar of 15%, LAK's 20% and HSE06's 18%. r²SCAN's were 20 to 26% too small at three Ga, 43% at the one Zn, and up to 17% too large at three O. With semicore potentials, which we tried afterwards, its median miss was 18%. We found none at In or H, or in a film.", "series": "Quadrupole couplings: single H atoms in oxygen vacancies in amorphous In–Zn oxide (In:Zn = 1:5)", "cell": {"name": "cell 3, site 78", "atoms_with_no_defect": "In12 Zn60 O78", "side_Å": 12.24, "film's_density_g/cm³": 5.92}, "charge": "−1", "hydrogen_is": "H on metal", "metals_about_the_vacant_site_in_the_perfect_film": "InZn3", "atoms_within_4_Å_of_the_defect_or_described_below,_by_their_numbers_in_this_cell,_xyz_in_Å": "the vacant site: 2.74 -1.97 -0.90; H 149: 0.00 0.00 0.00; Zn 27: -0.33 -0.08 -1.55; In 7: 3.28 -0.62 -0.12; Zn 54: 0.54 -0.03 1.82; Zn 29: 2.24 -2.73 0.77; O 131: 2.11 0.90 0.85; Zn 45: 3.78 -3.15 -2.95; Zn 18: 0.68 -3.31 -1.84; O 137: -1.58 -0.06 2.12; O 81: 1.51 -4.25 -0.33; Zn 12: -2.68 0.09 0.46; O 91: -2.34 0.25 -1.44; Zn 62: 1.17 2.48 0.33; O 77: 0.78 -2.09 1.85; O 113: 4.75 -3.96 -1.55; O 86: 0.39 -1.52 -2.65; Zn 39: 3.40 -4.80 -0.20; Zn 35: -0.91 -2.62 1.18; O 94: 1.99 -3.73 -3.26; Zn 44: 2.02 -0.83 -3.63; O 141: -2.37 -1.98 0.12; O 111: -0.20 1.30 -2.99; O 84: 3.63 -3.94 1.58; O 122: 4.07 -1.57 -3.90; O 82: 4.64 0.85 -0.79; O 80: 4.41 -0.18 1.69; O 128: 0.11 3.14 1.87; Zn 19: -2.03 1.83 -2.52; O 103: -2.77 2.65 0.39; O 118: 1.17 3.42 -1.35; O 88: 1.38 0.36 3.59; O 115: 2.65 0.97 -3.50; Zn 37: -2.38 -2.74 -1.63", "about_this_form": ["Its H is bonded as at charge +1, and metals nearby trap the two further electrons. Except in Ga-rich films with no In, such forms nearly always lie over their site's form at +1 in HSE06, even with the Fermi level at the conduction edge.", "The film doesn't go back once this defect is undone, so its changes include a lasting rearrangement."], "nuclei": [{"nucleus": "²H of atom 149", "is": "an H on metal", "neighbours_(and_how_many_O_each_metal_has)": "Zn at 1.59 Å (3 O), Zn at 1.89 Å (4 O); nearest O at 2.44 and 2.64 Å", "C_Q_MHz": {"r²SCAN": 0.081, "LAK": 0.084, "HSE06": 0.084}, "η": {"r²SCAN": 0.01, "LAK": 0.01, "HSE06": 0.01}}, {"nucleus": "¹⁷O of atom 131", "is": "the most changed O within 4 Å", "neighbours_(and_how_many_O_each_metal_has)": "Zn at 1.90 Å (4 O), Zn at 2.06 Å (4 O), In at 2.15 Å (3 O), In at 2.42 Å (6 O)", "from_the_defect_Å": 2.44, "in_the_perfect_film": "Zn at 1.98 Å (4 O), Zn at 2.01 Å (4 O), Zn at 2.01 Å (4 O), In at 2.17 Å (5 O)", "moved_from_there_Å": 1.51, "in_the_perfect_film_in_r²SCAN": {"C_Q_MHz": 1.33, "η": 0.59}, "C_Q_MHz": {"r²SCAN": 2.3, "LAK": 2.11, "HSE06": 2.44}, "η": {"r²SCAN": 0.47, "LAK": 0.48, "HSE06": 0.53}}, {"nucleus": "⁶⁷Zn of atom 27", "is": "the nearest metal to an H on metal", "neighbours": "O at 1.96, 2.00 and 2.04 Å; H at 1.59 Å; nearest metal Zn at 2.72 Å", "from_the_defect_Å": 1.59, "in_the_perfect_film": "O at 1.93, 2.00, 2.01 and 2.03 Å; nearest metal Zn at 2.74 Å", "moved_from_there_Å": 0.11, "in_the_perfect_film_in_r²SCAN": {"C_Q_MHz": 14.7, "η": 0.51}, "C_Q_MHz": {"r²SCAN": 23.9, "LAK": 24.4, "HSE06": 24.5}, "η": {"r²SCAN": 0.75, "LAK": 0.75, "HSE06": 0.79}}, {"nucleus": "¹¹⁵In of atom 7", "is": "a metal with a share of the trapped electrons", "neighbours": "O at 2.11, 2.15 and 2.17 Å; nearest metal Zn at 2.52 Å", "from_the_defect_Å": 1.65, "in_the_perfect_film": "O at 2.02, 2.11, 2.17, 2.24 and 2.25 Å; nearest metal Zn at 3.02 Å", "moved_from_there_Å": 0.76, "s_electrons_gained_in_r²SCAN": 0.22, "in_the_perfect_film_in_r²SCAN": {"C_Q_MHz": -183, "η": 0.35}, "C_Q_MHz": {"r²SCAN": -454, "LAK": -465, "HSE06": -483}, "η": {"r²SCAN": 0.34, "LAK": 0.33, "HSE06": 0.34}}, {"nucleus": "⁶⁷Zn of atom 29", "is": "a metal with a share of the trapped electrons", "neighbours": "O at 1.92, 2.01 and 2.01 Å; nearest metal In at 2.52 Å", "from_the_defect_Å": 1.91, "in_the_perfect_film": "O at 1.92, 1.93, 1.99 and 2.08 Å; nearest metal Zn at 2.57 Å", "moved_from_there_Å": 0.06, "s_electrons_gained_in_r²SCAN": 0.06, "in_the_perfect_film_in_r²SCAN": {"C_Q_MHz": 21.9, "η": 0.41}, "C_Q_MHz": {"r²SCAN": -12.9, "LAK": 13.4, "HSE06": 13.3}, "η": {"r²SCAN": 1.0, "LAK": 0.91, "HSE06": 0.99}}], "other_atoms_within_4_Å": {"columns": "the atom (and its neighbours), its distance from the defect in Å, C_Q in MHz in the perfect film in r²SCAN, the same here in r²SCAN, LAK and HSE06, and η here in r²SCAN", "rows": ["Zn 54 (4 O and 1 H, was 4 O) 1.89 10.6 14.0 14.5 14.6 0.31", "Zn 45 (3 O, was 4 O) 2.58 -15.1 53.9 54.9 54.6 0.23", "Zn 18 (4 O) 2.63 21.8 23.5 23.9 23.7 0.42", "O 137 (Zn4) 2.64 2.40 2.13 2.06 2.18 0.77", "O 81 (Zn4) 2.65 2.57 2.63 2.52 2.68 0.36", "Zn 12 (4 O, was 5 O) 2.72 -21.4 -21.1 -21.5 -21.8 0.65", "O 91 (Zn4) 2.76 2.87 1.87 1.75 1.93 0.15", "Zn 62 (4 O) 2.76 23.3 33.0 33.7 33.7 0.41", "O 77 (Zn4) 2.89 -2.62 -2.23 -2.19 -2.32 0.21", "O 113 (InZn3) 2.90 3.00 2.49 2.35 2.59 0.69", "O 86 (Zn4) 2.96 -0.88 1.33 1.37 1.32 0.57", "Zn 39 (4 O) 2.98 -20.9 -22.6 -22.9 -23.6 0.53", "Zn 35 (3 O) 3.02 53.2 52.5 53.5 53.2 0.23", "O 94 (Zn4) 3.03 -2.26 -2.53 -2.44 -2.61 0.65", "Zn 44 (4 O) 3.04 30.4 25.6 26.2 25.9 0.78", "O 141 (Zn4) 3.09 2.78 2.73 2.72 2.73 0.40", "O 111 (Zn4) 3.27 3.00 3.04 2.90 3.16 0.60", "O 84 (Zn4) 3.29 1.13 1.48 1.37 1.52 0.64", "O 122 (Zn4) 3.30 4.12 2.87 2.72 2.97 0.60", "O 82 (In2Zn2) 3.40 3.21 1.40 1.31 1.51 0.85", "O 80 (In3Zn) 3.56 -1.17 -1.56 -1.52 -1.61 0.78", "O 128 (InZn3) 3.66 3.76 3.21 3.06 3.32 0.24", "Zn 19 (4 O) 3.71 -21.1 -23.5 -23.7 -24.5 0.81", "O 103 (Zn3, was Zn4) 3.85 3.43 3.57 3.45 3.66 0.40", "O 118 (Zn4) 3.86 1.47 1.39 1.29 1.44 0.58", "O 88 (In3Zn) 3.86 1.79 1.91 1.87 1.95 0.24", "O 115 (Zn4, was InZn3) 3.93 2.18 -2.14 -2.04 -2.17 0.64", "Zn 37 (4 O) 3.98 42.1 44.8 45.7 45.6 0.29"]}, "run_times": ["r²SCAN ground state, with core levels and field gradients, in VASP, 2 runs (150 atoms): 383 to 534 s each on 16 vCPUs (AMD EPYC).", "LAK ground state, with core levels and field gradients, in VASP (150 atoms): 620 s on 16 vCPUs (Intel Xeon).", "HSE06 ground state, with core levels and field gradients, in VASP (150 atoms): 2,140 s on 16 vCPUs (AMD EPYC)."]}